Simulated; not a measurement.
{"formula": "Sc2MgAu4Zn", "space_group": "R-3m", "property": "Mössbauer parameters", "of": {"nucleus": "197Au"}, "method": {"name": "r²SCAN", "program": "dft", "known_error": "Those of linear gold(I) were 11 to 38% too small, and those of square-planar gold(III) up to 1.9 mm/s off, most of all where the measured one is near zero."}, "notes": ["Spin–orbit coupling is left out, which can move the gradients at and beside Au. In our tests it moved some heavy elements' by next to nothing, and Bi's in Bi₂Se₃ by over half.", "The line was fitted to shifts from −1.47 to +2.45 mm/s, so one outside that range may be further off."], "caution": "Some of these results are doubtful; see the notes after them.", "structure": {"cell": {"a": 4.655, "c": 22.823}, "sites": [["Sc", "6c", 0, 0, 0.2478], ["Mg", "3a", 0, 0, 0], ["Au", "6c", 0, 0, 0.1242], ["Au", "6c", 0, 0, 0.3745], ["Zn", "3b", 0, 0, 0.5]], "relaxed_in": "r²SCAN", "starting_structure": "a calculated one from the Alexandria database"}, "values": {"sites": {"Au1": {"isomer_shift_mm_per_s": null, "quadrupole_splitting_mm_per_s": 0.12, "Vzz_1e21_V_per_m2": 1.18, "asymmetry": 0, "Vzz_axis": "along c (along its bonds to Mg and Sc)"}, "Au2": {"isomer_shift_mm_per_s": null, "quadrupole_splitting_mm_per_s": -0.14, "Vzz_1e21_V_per_m2": -1.29, "asymmetry": 0, "Vzz_axis": "along c (along its bonds to Sc and Zn)"}}}, "ground_state": {"method": "r²SCAN", "program": "dft", "energy_above_hull_meV_per_atom": 24, "magnetic_order": "none"}, "notes_on_the_results": {"notes": ["The parameters are for atoms at rest. Velocities are for the γ ray of 77.3 keV. The splitting has the sign of eQVzz, for the ground level's tabulated quadrupole moment Q of +547 mb (Stone, IAEA, INDC(NDS)-0833, 2021). A site's number counts its element's sites in the structure's order.", "At Au1 the isomer shift comes out as +5.04 mm/s.", "At Au1, a coarser mesh of k-points changes the quadrupole splitting by 0.01 mm/s.", "At Au2 the isomer shift comes out as +5.14 mm/s.", "By Löwdin's projections in the DFT code, Au1's d orbitals hold 9.67 electrons, and dxy + dx²−y² − (dxz + dyz)/2 − dz² is −0.01, with z along the axis of Vzz; Au2's d orbitals hold 9.70 electrons, and dxy + dx²−y² − (dxz + dyz)/2 − dz² is +0.01, with z along the axis of Vzz. These counts move charge from anions to cations, so they compare only between sites with like neighbours, and to about 0.03 electron. A positive imbalance makes Vzz more positive, but uneven p orbitals, which aren't counted, often outweigh it.", "The isomer shift is against a source in Pt, from the density at the nucleus by a straight line that is fitted to the measured shifts of 12 sites. It misses those by nearly a fifth of their range, so the shift isn't given as a value."]}, "run_times": {"this_property": ["r²SCAN single point with electric field gradients (8 atoms, 2,916 k-points): 2.0 min on 4 vCPUs (Intel Xeon).", "r²SCAN single point with electric field gradients on a coarser k-mesh as a check (8 atoms, 1,372 k-points): 50 s on 4 vCPUs (Intel Xeon).", "r²SCAN single point (8 atoms, 784 k-points): 24 s on 4 vCPUs (AMD EPYC).", "Together these used 13 vCPU-minutes."]}}